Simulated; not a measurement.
{"formula": "Sr2YTaO6", "space_group": "P2_1/c", "property": "point defect", "of": {"defect": "Zr on Y's site"}, "method": {"name": "DD-RSH-CAM supercell at one k-point, with the atoms held where r²SCAN left them after a search in PBEsol, and corrected for its size", "program": "VASP 6.6.1, with our DFT code for the band gap and the permittivities, and pydefect 0.10.1 for the correction", "known_error": "Seventeen donors' levels were 0.19 eV from measured ones on average, but the six deeper than 0.1 eV were 0.4 off and the worst 1.7."}, "notes": ["Charges from +1 to −3 were calculated, in a supercell of 80 atoms whose images lie 11.6 Å apart. There, at one mean-value k-point, away from Γ, VASP relaxed 16 defect structures with PBEsol, and then, with r²SCAN, the best at each charge that the defect held. A relaxation stops, often at its first step in the second functional, once it is predicted to gain under 4 meV more in the first or 8 meV in the second, and that gain is counted. One that runs out of steps may have up to 50 meV left. The size correction (after Kumagai and Oba) uses a static permittivity of 24 to 29 by axis.", "VASP then ran DD-RSH-CAM on six of the defect's structures and on the perfect cell, with the atoms held. Those are the states that were stable in r²SCAN or might become so, with any other spin that lay lowest in PBEsol but that neither of the two could hold, and the hybrid hasn't tested any other charge. The valence-band top is the perfect cell's highest level, moved by r²SCAN's step from its k-point to the true top, and the gap of 6.9 eV is DD-RSH-CAM's by our DFT code. These values leave out spin–orbit coupling, which narrows the ground state's gap by 0.05 eV. DD-RSH-CAM's share of exact exchange falls from 100% at short range to 25% at long range, which is the inverse of the crystal's electronic permittivity, and is half way between at 0.3 Å. Where a band edge is made of d levels whose shell isn't full, DD-RSH-CAM's gap can be far too wide: by 1 to 3 eV in the monoxides from MnO to NiO (Liu et al., 2020, J. Phys.: Condens. Matter 32, 015502). In our tests it is 0.7 eV too wide in TiO₂, whose shell is empty, and in LiCoO₂, whose cobalt has no moment, it is 6.5 eV where HSE06 gives 4.2.", "The remaining notes are on the crystal's structure and ground state.", "In a wide-gap oxide of Ti, V, Nb, Ta, Mo or W, the gap in r²SCAN is typically 0 to 15% below the measured edge of absorption, by our tests."], "caution": "Some of these results are doubtful; see the notes after them.", "structure": {"cell": {"a": 5.808, "b": 5.883, "c": 10.069, "beta": 125.03}, "sites": [["Sr", "4e", 0.258, 0.0362, 0.7497], ["Y", "2a", 0, 0, 0], ["Ta", "2d", 0.5, 0, 0.5], ["O", "4e", 0.1848, 0.0237, 0.2655], ["O", "4e", 0.2678, 0.6973, 0.041], ["O", "4e", 0.3502, 0.226, 0.0447]], "relaxed_in": "r²SCAN", "starting_structure": "a measured one from the Crystallography Open Database"}, "values": {"stable_charges": null, "transition_levels": null}, "ground_state": {"method": "r²SCAN", "program": "our DFT code", "energy_above_hull_meV_per_atom": 0, "magnetic_order": "none"}, "notes_on_the_results": {"notes": ["Its levels in DD-RSH-CAM aren't settled, since at a charge of −2 a carrier has a wide orbital, which in so small a cell gains up to 0.4 eV too much by exchange with itself.", "Counting from the valence-band top, the study from r²SCAN's energies, in HSE06's gap of 5.5 eV, has (+1/0) at 5.01 eV; (0/−1) unsettled at 5.44 eV. That puts (+1/0) 0.46 eV below HSE06's conduction-band bottom. That study's energy at a charge of 0 isn't plain r²SCAN's, whose self-interaction tends to spread a carrier. The trapped electron's energy is taken from its orbital, as calculated in the same structure without that carrier. Not all of that study's levels are settled.", "These further numbers aren't settled. By DD-RSH-CAM's own states, at +1, 0, −1, −2 and −3, (+1/0) lies 0.60 eV below the conduction-band bottom, (0/−1) lies 0.32 eV below the conduction-band bottom and (−1/−2) lies 0.09 eV below the conduction-band bottom. The energy of so spread an electron depends on the cell. At its one k-point, the perfect crystal's lowest empty level lies 0.16 eV above the conduction-band bottom, and the electron gains up to 0.42 eV by exchange with itself."]}, "run_times": {"this_property": ["Our DFT code, r²SCAN DFPT permittivity and Born charges with their ground state (20 atoms, 36 k-points, further k-points of its own for the field's response): 14 s on 16 vCPUs (Intel Xeon).", "Our DFT code, RPA@r²SCAN dielectric matrix at one q-point with its ground state (20 atoms, 2 k-points, 1,175 empty bands, 150 eV screening cutoff): 26 s on 16 vCPUs (AMD EPYC).", "Our DFT code, DD-RSH-CAM single point (20 atoms, 24 k-points): 73 s on 16 vCPUs (AMD EPYC).", "Our DFT code, DD-RSH-CAM's screened stand-in single point with band energies (20 atoms, 24 k-points, bands at 4 k-points): 2.2 min on 16 vCPUs (AMD EPYC).", "Our DFT code, r²SCAN single point (20 atoms, 36 k-points): 21 s on 4 vCPUs (Intel Xeon).", "Our DFT code, HSE06 single point with band energies (20 atoms, 24 k-points, bands at 4 k-points): 85 s on 16 vCPUs (AMD EPYC).", "Our DFT code, r²SCAN single point with band energies (20 atoms, 64 k-points, bands at 4 k-points): 37 s on 4 vCPUs (Intel Xeon).", "Our DFT code, r²SCAN DFPT Γ-point phonons, permittivity and Born charges with their ground state (20 atoms, 36 k-points, further k-points of its own for the field's response): 33 s on 16 vCPUs (AMD EPYC).", "pydefect, finite-size charge corrections, 28 runs: 2 to 3 s each on 4 vCPUs (AMD EPYC), summing to 60 s.", "Its runs, timed or not, include those on the perfect crystal, and the semilocal search for the defect's structures."]}}